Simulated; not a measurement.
{"series": "Core levels after a step on hydroxylated hexagonal La₂O₃(0001), with 10.0 OH per nm²: TaL₅ binds at O–H and loses L as HL", "what_changes": "the ligand L", "about": "These values are gathered from the members' own records, and the series may have further members that aren't given here. A pair of members is compared in the methods that have both. The methods disagree on it if two put it in opposite orders, each by more than any stated margin, and it's otherwise too close to tell if one is within that margin. Signs are counted likewise. A percentage is null where the mean size is within the margin. Agreement between methods doesn't show that they're right.", "quantities": [{"quantity": "Ta 4f7/2 binding energy from the clean face's vacuum level, in eV", "methods_and_checks": ["Plane-wave PAW DFT in VASP 6.6.1, as the difference of total energies with and without a core hole, corrected on a surface for the hole's periodic images. Each functional takes the same structure, which r²SCAN+rVV10 in our DFT code relaxed, mostly from a learned potential's proposal. Each element's binding energies are tied to one measured line, so the functionals' agreement on their size shows little, and it's their changes between members that test them. The runs have a frozen core, and on our test molecules r²SCAN's 2p shifts of Al, Si, P and S were on average 6 to 7% larger than all-electron PySCF's, by up to 0.6 eV, and some metals' were off by as large a share or more. A small shift whose initial- and final-state parts nearly cancel can be off by a larger one. A member with unlike atoms of an element gives the sort that its note names. Unless the quantity names an element, that atom can be of another element from one member to the next, as the one that binds comes first. Outside metals each face has its own zero, its vacuum level, so a change of binding energy between faces includes that of their potentials, and spectra wouldn't show it as it stands. Members can differ in their site and coverage, and their own records have the known errors."], "members": [{"member": "Cl", "note": "4f7/2 of Ta in Cl4Ta, bonded to 4 Cl, and to O of the surface; its own record has a doubt; its sort is unchecked against measurements. Its energy was slow to settle, as La₂O₃'s is without a hole too.", "r²SCAN": 31.07, "HSE06": 31.12, "PBEsol": 30.51}, {"member": "NMe₂", "note": "4f7/2 of Ta in C8H24N4Ta, bonded to 4 N, and to 2 O of the surface; its own record has a doubt; its sort is unchecked against measurements. Its energy was slow to settle, as La₂O₃'s is without a hole too.", "r²SCAN": 28.38, "HSE06": 28.38, "PBEsol": 27.85}], "agreement": {"margin": 0.1, "all methods": {"on_each_member's_sign": {"agree": 2, "disagree": 0}, "on_each_pair's_order": {"agree": 1, "disagree": 0}}, "HSE06 against r²SCAN": {"on_each_member's_sign": {"agree": 2, "disagree": 0}, "on_each_pair's_order": {"agree": 1, "disagree": 0}, "mean_difference": 0.025, "mean_absolute_difference_as_percent_of_the_mean_size": 0.1, "mean_absolute_difference_in_changes_between_members_as_percent_of_their_mean_size": 1.9}, "PBEsol against r²SCAN": {"on_each_member's_sign": {"agree": 2, "disagree": 0}, "on_each_pair's_order": {"agree": 1, "disagree": 0}, "mean_difference": -0.545, "mean_absolute_difference_as_percent_of_the_mean_size": 1.8, "mean_absolute_difference_in_changes_between_members_as_percent_of_their_mean_size": 1.1}}}, {"quantity": "shift from the substrate's own line, of a surface atom that the species has changed, in eV", "methods_and_checks": ["Plane-wave PAW DFT in VASP 6.6.1, as the difference of total energies with and without a core hole, corrected on a surface for the hole's periodic images. Each functional takes the same structure, which r²SCAN+rVV10 in our DFT code relaxed, mostly from a learned potential's proposal. Each element's binding energies are tied to one measured line, so the functionals' agreement on their size shows little, and it's their changes between members that test them. The runs have a frozen core, and on our test molecules r²SCAN's 2p shifts of Al, Si, P and S were on average 6 to 7% larger than all-electron PySCF's, by up to 0.6 eV, and some metals' were off by as large a share or more. A small shift whose initial- and final-state parts nearly cancel can be off by a larger one. A member with unlike atoms of an element gives the sort that its note names. Unless the quantity names an element, that atom can be of another element from one member to the next, as the one that binds comes first. Outside metals each face has its own zero, its vacuum level, so a change of binding energy between faces includes that of their potentials, and spectra wouldn't show it as it stands. Members can differ in their site and coverage, and their own records have the known errors."], "members": [{"member": "Cl", "note": "1s of surface O bonded to 2 La, and to Ta of the species; its own record has a doubt; its sort is unchecked against measurements. Its energy was slow to settle, as La₂O₃'s is without a hole too.", "r²SCAN": 3.64, "HSE06": 3.73, "PBEsol": 3.4}, {"member": "NMe₂", "note": "1s of surface O bonded to 2 La, and to Ta of the species; its own record has a doubt; its sort is unchecked against measurements. Its energy was slow to settle, as La₂O₃'s is without a hole too.", "r²SCAN": 0.76, "HSE06": 0.8, "PBEsol": 0.65}], "agreement": {"margin": 0.1, "all methods": {"on_each_member's_sign": {"agree": 2, "disagree": 0}, "on_each_pair's_order": {"agree": 1, "disagree": 0}}, "HSE06 against r²SCAN": {"on_each_member's_sign": {"agree": 2, "disagree": 0}, "on_each_pair's_order": {"agree": 1, "disagree": 0}, "mean_difference": 0.065, "mean_absolute_difference_as_percent_of_the_mean_size": 3.0, "mean_absolute_difference_in_changes_between_members_as_percent_of_their_mean_size": 1.7}, "PBEsol against r²SCAN": {"on_each_member's_sign": {"agree": 2, "disagree": 0}, "on_each_pair's_order": {"agree": 1, "disagree": 0}, "mean_difference": -0.175, "mean_absolute_difference_as_percent_of_the_mean_size": 8.0, "mean_absolute_difference_in_changes_between_members_as_percent_of_their_mean_size": 4.5}}}]}